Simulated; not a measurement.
{"formula": "YScSb", "space_group": "P4/nmm", "property": "Mössbauer parameters", "of": {"nucleus": "121Sb"}, "method": {"name": "r²SCAN", "program": "dft", "known_error": "In our tests its isomer shifts missed 16 measured ones by 0.5 mm/s on average, and its quadrupole couplings missed 83 measured ones of various elements, three of them Sb's, by 10% in the median."}, "notes": ["The parameters are for atoms at rest. The coupling is eQVzz, for a tabulated quadrupole moment Q of −543 mb (Stone, IAEA, INDC(NDS)-0833, 2021).", "The hyperfine field rests on the calculated magnetic order, leaves out its orbital and dipolar parts, and isn't given as a value. At Sb in Pd₂MnSb it was 15% too large (Phys. Rev. C 13, OSTI 7362589).", "The isomer shift is against InSb, from the density at the nucleus by a straight line that is fitted to measured shifts. In our tests that line put InSb itself at +0.47 mm/s, and not at zero. How well it ranks similar crystals hasn't been tested.", "Spin–orbit coupling is left out, which can move the gradients at and beside Sb. In our tests it moved some heavy elements' by next to nothing, and Bi's in Bi₂Se₃ by over half.", "The gradients are those of the magnetic state, whose order, uneven filling of the orbitals or slight distortion can give a site a gradient or an asymmetry that the structure's symmetry forbids."], "caution": "The crystal's structure or ground state is in some doubt; see the notes after the results.", "structure": {"origin_choice": 2, "cell": {"a": 4.341, "c": 8.187}, "sites": [["Y", "2c", 0.25, 0.25, 0.3498], ["Sc", "2a", 0.75, 0.25, 0], ["Sb", "2c", 0.25, 0.25, 0.7356]], "relaxed_in": "r²SCAN", "starting_structure": "a calculated one from the Materials Cloud three-dimensional crystals database, as copied in the data set Massive Atomic Diversity"}, "values": {"sites": {"Sb": {"isomer_shift_mm_per_s": 2.02, "quadrupole_coupling_mm_per_s": -1.33, "Vzz_1e21_V_per_m2": 3.03, "asymmetry": 0, "Vzz_axis": "along c (towards a neighbouring Y)", "contact_hyperfine_field_T": null}}}, "ground_state": {"method": "r²SCAN", "program": "dft", "energy_above_hull_meV_per_atom": 0, "magnetic_order": "ferromagnetic", "kind_of_order_is_decided_in_this_method": false}, "notes_on_the_results": {"notes": ["At Sb the calculation gives a contact hyperfine field of −1.7 T, counted as positive along the crystal's net spin moment.", "By Löwdin's projections, Sb's valence shell holds 1.50 s and 4.00 p electrons, of which the p orbital along the axis of Vzz holds 1.33 electrons, and the two across it 1.33 each on average. These counts move charge from anions to cations, so they compare only between sites with like neighbours, and to about 0.03 electron. So small an imbalance says little about the gradient. In a few test crystals an s electron was worth about −19 mm/s of shift, and a p electron +1.", "The remaining notes are on the crystal's structure and ground state.", "Learned potentials relaxed some other structures of this formula and put them higher, and DFT didn't calculate them, so one may still be lower.", "The magnetic order is undecided, since the lowest states are too close to rank with confidence. DFT often gives a metal weak moments that the real one lacks, so this one's may not be real."]}, "run_times": {"this_property": ["r²SCAN single point with electric field gradients, 2 runs (6 atoms, spin-polarised): 41 s (1,210 k-points) and 67 s (2,560 k-points) on 16 vCPUs.", "r²SCAN single point (6 atoms, 576 k-points, spin-polarised): 49 s on 4 vCPUs (Intel Xeon).", "Together these used 32 vCPU-minutes."]}}